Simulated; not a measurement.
{"formula": "Bi2Se2S", "space_group": "R-3m", "property": "Seebeck coefficient against doping and temperature", "of": {"carriers": "electrons"}, "method": {"name": "Boltzmann equation at a constant relaxation time, on r²SCAN's bands with spin–orbit coupling and without rVV10", "program": "The DFT code and BoltzTraP2 26.3.1", "known_error": "In our tests on six undoped semimetals at 300 K, it had the wrong sign in four, and missed the measured coefficients by 9 to 177 μV/K. In later tests with the DFT code on ScAs and WSi₂, whose bands overlap by over 1 eV, it had the right signs, and missed their small coefficients by up to 7 μV/K. In our tests on 18 doped crystals with gaps under 1 eV in r²SCAN, it missed 76 measured coefficients by 24 μV/K in the median, and nine in ten by under 100. Our checks add no k-points between the lines that a note describes, so a value can occasionally be off by several times what they show, above all where many bands cross near an edge, as in a supercell. The valence and conduction bands come so close near the Fermi level that the interpolation may not follow them, which our checks wouldn't show. That can put the mean conductivities about 10% off, the first set's mean coefficients about 10% or 10 μV/K, whichever is more, and the other values perhaps further."}, "notes": ["The undoped values hang on the gap, and the coefficient above all on the assumption that electrons and holes have the same relaxation time.", "Each mass is that of one parabolic band with as many electrons and the same conductivity or Seebeck coefficient. Those are of the electrons alone, and count the undoped crystal's own among them.", "The values without an axis are for grains of all orientations side by side.", "While one sign of carrier conducts, the coefficient depends on how the relaxation time changes with energy, and not on its length. The second set of values has scattering in proportion to the density of states, which in doped crystals missed measurements by more, nearly always falling short, and sometimes had the wrong sign.", "Doping only moves the Fermi level in the static crystal's bands, which is crude at 10²¹ per cm³. Phonon drag and polarons are left out, and whether the crystal can be so doped or so heated isn't calculated.", "The remaining notes are on the crystal's structure and ground state.", "Without spin–orbit coupling, the gap in r²SCAN+rVV10 of a compound of Pb, Bi or Po can be far wider than the real one, as it is in PbTe and Bi₂Te₃.", "With spin–orbit coupling a gap in r²SCAN+rVV10 is usually too narrow, so it needn't be nearer the real one than the gap without."], "caution": "Some of these results are doubtful; see the notes after them.", "structure": {"cell": {"a": 4.096, "c": 28.965}, "sites": [["Bi", "6c", 0, 0, 0.3962], ["Se", "6c", 0, 0, 0.216], ["S", "3a", 0, 0, 0]], "relaxed_in": "r²SCAN+rVV10", "starting_structure": "a calculated one from the Alexandria database"}, "values": {"net_doping_per_cm3": [1e+18, 1e+19, 1e+20, 1e+21], "seebeck_coefficient_microvolt_per_K": {"300 K": [-150, -95, -46, null], "600 K": [-67, -150, -88, null], "900 K": [-30, -87, -120, null]}, "seebeck_coefficient_with_scattering_by_density_of_states_microvolt_per_K": {"300 K": [null, -16, 9, null], "600 K": [-45, -33, -4, null], "900 K": [-47, -43, -19, null]}, "seebeck_coefficient_by_axis_microvolt_per_K": {"a": {"300 K": [-158, -97, -49, null], "600 K": [-87, -158, -91, null], "900 K": [-58, -109, -124, null]}, "c": {"300 K": [null, -73, 1, null], "600 K": [52, -80, -21, null], "900 K": [166, 97, -51, null]}}, "conductivity_over_relaxation_time_1e18_per_ohm_m_s": {"300 K": [0.29, 1.6, 9.1, null], "600 K": [0.81, 1.5, 8.6, null], "900 K": [2.2, 2.4, 8.1, null]}, "conductivity_over_relaxation_time_by_axis_1e18_per_ohm_m_s": {"a": {"300 K": [0.36, 2.1, 13, null], "600 K": [1.0, 2.1, 12, null], "900 K": [2.8, 3.3, 12, null]}, "c": {"300 K": [0.13, 0.55, 1.5, null], "600 K": [0.34, 0.48, 1.3, null], "900 K": [0.82, 0.78, 1.2, null]}}, "undoped_seebeck_coefficient_microvolt_per_K": {"300 K": -53, "600 K": -40, "900 K": -22}, "undoped_seebeck_coefficient_with_scattering_by_density_of_states_microvolt_per_K": {"300 K": -37, "600 K": -46, "900 K": -48}, "undoped_seebeck_coefficient_by_axis_microvolt_per_K": {"a": {"300 K": null, "600 K": -61, "900 K": -51}, "c": {"300 K": null, "600 K": 81, "900 K": 174}}, "undoped_conductivity_over_relaxation_time_1e18_per_ohm_m_s": {"300 K": 0.17, "600 K": 0.78, "900 K": 2.1}, "undoped_conductivity_over_relaxation_time_by_axis_1e18_per_ohm_m_s": {"a": {"300 K": null, "600 K": 0.99, "900 K": 2.8}, "c": {"300 K": null, "600 K": 0.34, "900 K": 0.83}}, "undoped_carriers_of_each_sign_per_cm3": {"300 K": 3.9e+17, "600 K": 3.4e+18, "900 K": 1.3e+19}, "fermi_level_above_the_conduction_band_bottom_eV": {"300 K": [0.04, 0.14, 0.34, null], "600 K": [0.04, 0.11, 0.32, null], "900 K": [0.07, 0.1, 0.29, null]}, "conductivity_mass_in_electron_masses": {"300 K": [0.12, 0.17, 0.31, null], "600 K": [0.18, 0.21, 0.33, null], "900 K": [0.25, 0.26, 0.35, null]}, "seebeck_mass_in_electron_masses": {"300 K": [0.091, 0.16, 0.33, null], "600 K": [0.16, 0.19, 0.33, null], "900 K": [0.24, 0.25, 0.34, null]}, "highest_power_factor_over_relaxation_time_1e10_W_per_m_K2_s": {"300 K": 2.0, "600 K": 6.6, "900 K": 12}, "doping_at_that_power_factor_per_cm3": {"300 K": 1e+20, "600 K": 1e+20, "900 K": 1e+20}, "seebeck_coefficient_at_that_power_factor_microvolt_per_K": {"300 K": -41, "600 K": -83, "900 K": -105}, "with_a_coefficient_of_at_least_100_microvolt_per_K": {"highest_power_factor_over_relaxation_time_1e10_W_per_m_K2_s": {"300 K": 1.4, "600 K": 6.4}, "doping_at_that_power_factor_per_cm3": {"300 K": 8e+18, "600 K": 7e+19}, "seebeck_coefficient_at_that_power_factor_microvolt_per_K": {"300 K": -101, "600 K": -100}}, "gap_of_these_bands_eV": 0.01}, "ground_state": {"method": "r²SCAN+rVV10", "program": "dft", "energy_above_hull_meV_per_atom": 0, "magnetic_order": "none"}, "notes_on_the_results": {"notes": ["The undoped crystal's own electrons and holes change the coefficient by 10 μV/K or more up to 10¹⁸ per cm³ at 300 K, up to 10¹⁹ at 600 K and up to 10¹⁹ at 900 K, and the second set's often at heavier doping and lower temperature too. Those values hang on the gap, and on giving electrons and holes the same relaxation time. r²SCAN usually makes a gap too narrow. HSE06 gives these bands a gap of 0.13 eV.", "The bands have next to no gap or overlap, against a gap of 0.62 eV without spin–orbit coupling. A narrow gap or an overlap can change much with the method, and these results with it.", "Within 0.3 eV of their bottom, the conduction bands have minima at Γ (one valley).", "The sums count the calculated bands' states within 1.2 eV of the band edges, with BoltzTraP2's limit on the Fermi function's argument (fd._FD_XMAX) set to 60. For the second set, our script finds the mean squared velocity at each energy in bins of 0.005 meV, on up to eight randomly shifted k-meshes.", "BoltzTraP2 interpolated the bands from 862 k-points that symmetry leaves distinct, and misses further points near the edges by about 1 meV. The crystal's lattice planes lie up to 9.7 Å apart, so each k-point near a band edge was put on a line of 16 across the zone, at right angles to those planes. As a check, the sums were repeated with lines of half as many, and with a Fourier series that is smoother from one line to the next, and on a coarser mesh of the interpolated bands, each time with other random shifts. That changes the given tables of Seebeck coefficients and conductivities by 5% or less, with a coefficient's size taken as at least 86 μV/K and at most 500. Any that it changes by over 5%, or doesn't give, is null, as is an axis's coefficient wherever its conductivity is. So is any mass or power factor that rests on one, or itself changes by over 10%, or whose best doping isn't settled.", "A Seebeck coefficient is also null where the Fermi level would lie over 0.5 eV beyond the gap, which wasn't calculated.", "The highest power factor is sought among the dopings of 10¹⁷ to 10²¹ per cm³ that give the coefficient the carriers' own sign, and leave the Fermi level within 0.5 eV of the gap. At 300 and 600 K its coefficient is under 100 μV/K in size, so the carriers' own conduction of heat would leave a poor thermoelectric.", "The remaining notes are on the crystal's structure and ground state.", "Learned potentials relaxed some other structures of this formula and put them higher, and DFT didn't calculate them, so one may still be lower."]}, "run_times": {"this_property": ["r²SCAN single point, 2 runs (5 atoms): 6 s (100 k-points) and 10 s (338 k-points) on 4 vCPUs (AMD EPYC).", "r²SCAN single point with band energies, 2 runs (5 atoms, 200 k-points): 4 s (bands at 7 k-points) and 7 s (bands at 104 k-points) on 4 vCPUs (AMD EPYC).", "r²SCAN+SOC single point with band energies, 2 runs (5 atoms, 144 k-points): 10 s (bands at 86 k-points) and 12 s (bands at 42 k-points) on 16 vCPUs (AMD EPYC).", "r²SCAN+SOC single point with band energies, 5 runs (5 atoms, 144 k-points): from 14 s (bands at 3 k-points) to 4.0 min (bands at 248 k-points) on 4 vCPUs, summing to 9.3 min.", "BoltzTraP2, band interpolation and Boltzmann transport, 4 runs (5 atoms, 3 bands): from 29 s to 53 s (both of those: 862 irreducible k-points) on 4 vCPUs (AMD EPYC), summing to 2.9 min.", "BoltzTraP2, band interpolation and search for valleys (5 atoms, 3 bands, 124 irreducible k-points): 8 s on 4 vCPUs (AMD EPYC).", "Together these used 57 vCPU-minutes."]}}